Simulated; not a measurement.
{"formula": "TlPbI3", "space_group": "Cmcm", "property": "relaxed structure and ground state", "method": {"name": "PBE", "program": "VASP 6.6.1", "in_general": "The crystal is relaxed with density functional theory in VASP, a plane-wave PAW code, using PBE, a GGA functional, with spin. DFT starts from a learned potential's guess (PET-MAD or PET-OMat) where that lies near the starting structure, and from the starting structure too where the guess goes far. A few collinear magnetic orders are tried wherever a moment survives, and the relaxation keeps the starting symmetry unless such an order lowers it. All this is at 0 K, for perfectly ordered crystals, without zero-point energy, spin–orbit coupling, a Hubbard U or long-range dispersion forces. VASP gives the energies, forces and stresses, and our own optimiser moves the atoms and the cell, with the stress corrected for the finite cutoff.", "caveats": ["Spin–orbit coupling, which is left out, may narrow this gap. In our tests on 186 insulators with lead, pooled over methods from PBE and r²SCAN to hybrids and G₀W₀, it took 0.3 eV off the gap in the median, and up to 1.4."]}, "values": {"volume_Å3_per_atom": 43.6, "density_g_per_cm3": 6.03, "formation_energy_eV_per_atom": -0.662, "band_gap_eV": 2.16, "least_direct_gap_eV": 2.16, "magnetic_order": "none"}, "structure": {"cell": {"a": 4.694, "b": 15.489, "c": 11.996}, "sites": [["Tl", "4c", 0, 0.2512, 0.25], ["Pb", "4a", 0, 0, 0], ["I", "4c", 0, 0.9183, 0.25], ["I", "8f", 0, 0.3599, 0.5577]], "relaxed_in": "PBE", "starting_structure": "a measured one from the Crystallography Open Database", "before_relaxation": {"space_group": "Cmcm", "cell": {"a": 4.625, "b": 14.885, "c": 11.857}, "sites": [["Tl", "4c", 0, 0.2489, 0.25], ["Pb", "4a", 0, 0, 0], ["I", "4c", 0, 0.9224, 0.25], ["I", "8f", 0, 0.3564, 0.5565]]}}, "measured": ["Measured at an unlisted temperature: a = 4.625 Å, b = 14.885 Å and c = 11.857 Å (Zeitschrift für Naturforschung B 32, 975, 1977; COD 7221381). The relaxed volume is 6.8% larger. In the measured cell, the relaxed fractional coordinates put every atom within 0.07 Å of its measured place."], "notes_on_the_results": {"notes": ["Relaxed TlPbI₃: space group Cmcm, 10 atoms in the primitive cell, 43.60 Å³ per atom, 6.03 g/cm³", "Neighbours: Tl has 8 I (2 at 3.49, 4 at 3.71 and 2 at 4.06 Å). Pb has 6 I (2 at 3.25 and 4 at 3.27 Å) [PbI₆ octahedron, angles 86 to 94°]. I1 has 2 Pb at 3.25 Å and 2 Tl at 3.49 Å. I2 has 2 Pb at 3.27 Å (92° apart) and 3 Tl (2 at 3.71 and 1 at 4.06 Å).", "Formation energy: −0.662 eV per atom, from hcp Tl (space group P6_3/mmc), fcc Pb (space group Fm-3m) and solid I₂ (space group Cmce).", "Magnetism: no moments survive from a start with parallel spins.", "Band gap (PBE): 2.16 eV, direct, at the zone-boundary point k = (0, 1, 0). Spin–orbit coupling, which is left out, may narrow this gap. In our tests on 186 insulators with lead, pooled over methods from PBE and r²SCAN to hybrids and G₀W₀, it took 0.3 eV off the gap in the median, and up to 1.4. Here k is in the reciprocal axes of the conventional cell."]}, "run_times": {"this_calculation": ["VASP, PBE single point (10 atoms, 12 k-points, spin-polarised, light settings): 52 s on 16 vCPUs (AMD EPYC).", "The learned potential PET-OMat, finite-difference Hessian to precondition DFT's relaxation, 2 runs (10 atoms): 9 to 11 s each on 4 vCPUs (Intel Xeon).", "VASP, PBE relaxation, 2 runs (10 atoms): 98 s (12 k-points, 4 steps) and 3.4 min (81 k-points, 3 steps) on 16 vCPUs (AMD EPYC).", "VASP, PBE single point with band energies (10 atoms, 24 k-points, bands at 55 k-points): 99 s on 16 vCPUs (Intel Xeon).", "Together these used 2.0 vCPU-hours."]}}